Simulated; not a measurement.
{"formula": "Y2O3", "space_group": "Ia-3", "property": "a dopant's or impurity's charge states, levels and formation energy", "of": {"defect": "P on O's site"}, "series": ["Guests on O's site in Y2O3 (Ia-3)", "P on O's site in different crystals"], "results": {"r²SCAN": {"method": {"name": "r²SCAN supercell at one k-point, searched from several starting structures in PBEsol, corrected for its size, and set against HSE06's band edges, with the energies of the states that are stable or nearly so from a larger supercell of 160 atoms", "program": "VASP 6.6.1 for the supercells and the alignment of the band edges, and our DFT code for the host's permittivities, gap in HSE06 and competing phases, with our own scripts for the search, the relaxations and the size correction", "known_error": "As it's run here, 23 levels of single acceptors were 0.20 eV from measured ones on average, or 48% of their mean depth, and mostly too deep. It gave no value for 1 more, which may be the harder ones. The tests of the method as it's run here weren't blind: the calculation, and our rules for which values count, were refined after results on those cases had been seen, though nothing was fitted to them. With earlier builds and no larger supercell, a blind test missed our pass mark on 15 acceptors, whose depths were 0.20 eV from measured ones on average (75% of the mean depth), and mostly too large. Formation energies were checked only for 8 interstitial 3d metals in Si, and were 0.43 eV (16%) from measured ones on average, and mostly too low.", "formation_energies": "They are VASP's, all lowered by 0.14 eV, which is our DFT code's difference from it on single points at a charge of +1, each with its own elements. That is because VASP's PAW files here are lighter. At a charge of +7 the shifted energy still lies about 0.16 eV above our DFT code's."}, "values": {"host_band_gap_in_HSE06_eV": 5.65, "stable_charges": [7, 5, 1, -1], "further_charges_may_be_stable": true, "transition_levels": [{"charges": "+7/+5", "above_valence_band_eV": 0.95, "below_conduction_band_eV": 4.7}, {"charges": "+5/+1", "above_valence_band_eV": 2.38, "below_conduction_band_eV": 3.27}, {"charges": "+1/-1", "above_valence_band_eV": 3.41, "below_conduction_band_eV": 2.24}], "formation_energy_with_fermi_level_at_valence_band_top_eV": {"+7": -11.41, "+6": -9.85, "+5": -9.51, "+4": -6.76, "+3": -4.67, "+2": -1.92, "+1": 0.01, "0": 3.6, "-1": 6.83}, "formation_energy_with_fermi_level_in_mid_gap_eV": 2.84, "growth_for_these_energies": {"favours_the_defect": "most", "chemical_potentials_from_elements_at_0_K_eV": {"P": -0.07, "O": -4.01}, "in_equilibrium_with": ["solid YP from the Materials Project", "solid YPO₄ from the Materials Project"]}, "capture_of_a_carrier": {"charge_before": -1, "captures": "hole", "zero_phonon_line_eV": 3.23, "relaxation_energy_eV": 0.94, "mean_phonon_energy_meV": 52, "huang_rhys_factor": 17.9, "classical_barrier_to_nonradiative_capture_eV": 1.4, "emission_peak_if_radiative_eV": 2.29, "emission_width_at_300_K_eV": 0.6}}, "bader_charges": {"method": "Bader's partition of r²SCAN's density in our DFT code, on VASP's structures and spins, in units of e. They are usually much smaller than formal charges.", "by_the_cell's_charge": {"+7": {"guest": 3.87, "atom_that_it_replaces": -1.47, "nearest_neighbours": [{"element": "O", "count": 4, "in_the_perfect_crystal": -1.47}]}, "+5": {"guest": 2.29, "atom_that_it_replaces": -1.47, "nearest_neighbours": [{"element": "O", "count": 3, "mean_charge": -1.56, "in_the_perfect_crystal": -1.47}]}, "+1": {"guest": -0.6, "atom_that_it_replaces": -1.47, "nearest_neighbours": [{"element": "O", "count": 1, "mean_charge": -1.47, "in_the_perfect_crystal": -1.47}]}, "−1": {"guest": -1.75, "atom_that_it_replaces": -1.47, "nearest_neighbours": [{"element": "Y", "count": 4, "mean_charge": 2.1, "in_the_perfect_crystal": 2.21}, {"element": "O", "count": 1, "mean_charge": -1.45, "in_the_perfect_crystal": -1.47}]}}}, "second_code": {"method": "Our DFT code repeated the stable states in r²SCAN as single points on VASP's structures and spins, with its own PAW files and its own energies of the elements. It then searched each for a lower electronic state, with the spin free and the atoms held. The structures, the band edges, any change in a larger supercell and any hydrogen-like estimate are taken from the first calculation, so those aren't checked.", "levels_above_valence_band": {"(+7/+5)": {"VASP_eV": 0.95, "dft_eV": 0.99, "difference_as_percent_of_the_gap": 0.8}, "(+5/+1)": {"VASP_eV": 2.38, "dft_eV": 2.4, "difference_as_percent_of_the_gap": 0.3}, "(+1/−1)": {"VASP_eV": 3.41, "dft_eV": 3.41, "difference_as_percent_of_the_gap": 0.0}}, "formation_energy_from_the_elements_in_mid_gap": {"VASP_eV": 6.91, "dft_eV": 6.77, "difference_as_percent": -2.0}, "search_by_charge": {"+7": "It found no state more than 0.05 eV lower.", "+5": "It found no state more than 0.05 eV lower.", "+1": "It found no state more than 0.05 eV lower.", "−1": "It found no state more than 0.05 eV lower."}}, "g0w0": {"method": "Our DFT code ran G₀W₀ from r²SCAN, without spin–orbit coupling, on the host's own cell, with a k-mesh of 2×2×2, and on the defect's closed shells, with the supercell's 80 sites and one k-point. A closed shell's quasiparticle gives the level with the atoms held, and our own code corrects that for the cell's size, taking its charge as a point. VASP's energy of the relaxation that follows is added where an electron leaves, and subtracted where one arrives. A level that takes several electrons at once is the mean of its steps. These levels weren't converged in the cell's size or checked against measurements, and a d or f level can depend strongly on the functional from which G₀W₀ starts.", "host's_gap_eV": 6.19, "levels": {"(+5/+1)": {"r²SCAN's_level_as_percent_of_HSE06's_gap": 42, "G₀W₀'s_level_above_its_valence_band_eV": 2.61, "as_percent_of_its_gap": 42, "steps": [{"from_charge": 5, "to_charge": 4, "G₀W₀'s_level_with_the_atoms_held_eV": 4.04, "change_in_a_larger_supercell_eV": 0.04}, {"from_charge": 3, "to_charge": 4, "G₀W₀'s_level_with_the_atoms_held_eV": 0.88, "r²SCAN's_relaxation_energy_eV": 1.54, "change_in_a_larger_supercell_eV": -0.23}, {"from_charge": 3, "to_charge": 2, "G₀W₀'s_level_with_the_atoms_held_eV": 4.67, "change_in_a_larger_supercell_eV": -0.07}, {"from_charge": 1, "to_charge": 2, "G₀W₀'s_level_with_the_atoms_held_eV": 1.24, "r²SCAN's_relaxation_energy_eV": 0.91, "change_in_a_larger_supercell_eV": -0.07}]}, "(+1/−1)": {"r²SCAN's_level_as_percent_of_HSE06's_gap": 60, "G₀W₀'s_level_above_its_valence_band_eV": 3.74, "as_percent_of_its_gap": 60, "steps": [{"from_charge": 1, "to_charge": 0, "G₀W₀'s_level_with_the_atoms_held_eV": 5.43, "r²SCAN's_relaxation_energy_eV": 1.4, "change_in_a_larger_supercell_eV": -0.03}, {"from_charge": -1, "to_charge": 0, "G₀W₀'s_level_with_the_atoms_held_eV": 2.52, "r²SCAN's_relaxation_energy_eV": 0.94, "change_in_a_larger_supercell_eV": 0.01}]}}}}, "HSE06": {"method": {"name": "HSE06 supercell at one k-point, with the atoms relaxed from where r²SCAN left them after a search in PBEsol, and corrected for its size, with r²SCAN's changes of energy in a larger supercell of 160 atoms", "program": "Our DFT code, after the semilocal runs in VASP 6.6.1, with our own scripts for the search, the relaxations and the size correction", "known_error": "As it's run here, 22 levels of single acceptors were 0.12 eV from measured ones on average, or 29% of their mean depth. It gave no value for 2 more, which may be the harder ones. The tests of the method as it's run here weren't blind: the calculation, and our rules for which values count, were refined after results on those cases had been seen, though nothing was fitted to them."}, "values": {"host_band_gap_eV": 5.65, "stable_charges": [7, 5, 1, -1], "transition_levels": [{"charges": "+7/+5", "above_valence_band_eV": 1.1, "below_conduction_band_eV": 4.55}, {"charges": "+5/+1", "above_valence_band_eV": 2.49, "below_conduction_band_eV": 3.17}, {"charges": "+1/-1", "above_valence_band_eV": 3.47, "below_conduction_band_eV": 2.19}]}}, "DD-RSH-CAM": {"method": {"name": "DD-RSH-CAM supercell at one k-point, with the atoms relaxed from where r²SCAN left them after a search in PBEsol, and corrected for its size, with r²SCAN's changes of energy in a larger supercell of 160 atoms", "program": "Our DFT code, after the semilocal runs in VASP 6.6.1, with our own scripts for the search, the relaxations and the size correction", "known_error": "As it's run here, 20 levels of single acceptors were 0.53 eV from measured ones on average, or 122% of their mean depth, and mostly too deep. We count that as a miss. It gave no value for 4 more, which may be the harder ones. The tests of the method as it's run here weren't blind: the calculation, and our rules for which values count, were refined after results on those cases had been seen, though nothing was fitted to them."}, "values": {"host_band_gap_eV": 7.08, "stable_charges": [7, 5, 1, -1], "transition_levels": [{"charges": "+7/+5", "above_valence_band_eV": 2.37, "below_conduction_band_eV": 4.71}, {"charges": "+5/+1", "above_valence_band_eV": 3.65, "below_conduction_band_eV": 3.44}, {"charges": "+1/-1", "above_valence_band_eV": 4.53, "below_conduction_band_eV": 2.55}]}}}, "formation_energy_from_the_elements_in_mid_gap": {"about": "The guest comes from its element at 0 K, and any atom that it replaces returns to its own, so no compound limits their chemical potentials. The Fermi level is in the middle of HSE06's gap, and each method has its own lowest charge there. The elements have r²SCAN's structures and magnetic orders in each method, but for weak moments and moves worth under 0.05 eV, and any change that r²SCAN found in a larger supercell is added in each. Unless it's noted otherwise, the r²SCAN and rev-vdW-DF2 values are VASP's, shifted by our DFT code's difference from it on single points in r²SCAN. The HSE06 value comes from the same code and supercells as its levels, with no dispersion forces. The rev-vdW-DF2 value comes from single points in VASP on r²SCAN's structures and spins, at each charge within 0.5 eV of the lowest in r²SCAN. HSE06's and rev-vdW-DF2's formation energies haven't been checked against measurements.", "r²SCAN": {"program": "VASP, shifted towards our DFT code", "charge": 1, "energy_eV": 6.77}, "HSE06": {"program": "our DFT code", "charge": 1, "energy_eV": 6.48, "by_charge_with_fermi_level_at_valence_band_top_eV": {"+7": -8.5, "+5": -6.29, "+1": 3.65, "−1": 10.59}}, "rev-vdW-DF2": {"program": "VASP, shifted towards our DFT code", "charge": 1, "energy_eV": 6.68}, "agreement": {"on_the_sign": "they agree", "spread_eV": 0.29, "spread_as_percent_of_the_mean_size": 4}}, "explaining_quantities": {"about": "These are for the first supercell, and the charges that came out stable, except those whose energy is only an estimate. Each functional relaxes from the last one's structure, and stops once it's predicted to gain under 8 meV more (16 in r²SCAN, after its first step), so distances may be a few hundredths of an Å off its own minimum, or still the last one's. One k-point can split bonds that should be equal, by as much as 6% for a soft centre in a narrow gap, and so a splitting of that size doesn't show a real distortion. A guest's move off its site may be false too. Orbitals are Kohn–Sham ones at the supercell's one k-point, which misses the band edges, and count from that functional's own valence-band top with no correction for the cell's charge, so they aren't transition levels. The nearest atoms needn't all be bonded.", "host_band_edges_on_r²SCAN's_structure_with_the_mean_potentials_aligned": {"r²SCAN": {"valence_band_top_eV": 0.0, "conduction_band_bottom_eV": 4.67}, "HSE06": {"valence_band_top_eV": -0.74, "conduction_band_bottom_eV": 4.92}}, "host_static_permittivity_in_r²SCAN_principal_values": [12.8, 12.8, 12.8], "r²SCAN": {"moments_and_shares": "within VASP's atomic spheres", "nearest_atoms_of_the_replaced_atom_Å": {"Y": [2.25, 2.27, 2.28, 2.33]}, "by_charge": {"+7": {"nearest_atoms_Å": {"O": [1.55, 1.55, 1.55]}, "guest_off_its_site_Å": 2.36, "largest_move_of_a_host_atom_Å": 2.5, "the_cell's_moment_μB": 0, "highest_filled_orbital": {"eV": -0.07, "percent_on_the_guest": 0}, "lowest_empty_orbital": {"eV": 3.25, "percent_on_the_guest": 0}}, "+5": {"nearest_atoms_Å": {"O": [1.61, 1.61, 2.75]}, "guest_off_its_site_Å": 2.36, "largest_move_of_a_host_atom_Å": 0.93, "the_cell's_moment_μB": 0, "highest_filled_orbital": {"eV": -0.04, "percent_on_the_guest": 3}, "lowest_empty_orbital": {"eV": 3.72, "percent_on_the_guest": 4}}, "+1": {"nearest_atoms_Å": {"O": [1.77], "Y": [2.57, 2.78, 2.81]}, "guest_off_its_site_Å": 1.45, "largest_move_of_a_host_atom_Å": 0.41, "the_cell's_moment_μB": 0, "highest_filled_orbital": {"eV": 1.31, "percent_on_the_guest": 36}, "lowest_empty_orbital": {"eV": 3.94, "percent_on_the_guest": 15}}, "-1": {"nearest_atoms_Å": {"Y": [2.5, 2.52, 2.55, 2.81], "O": [2.85, 3.06]}, "guest_off_its_site_Å": 0.58, "largest_move_of_a_host_atom_Å": 0.37, "the_cell's_moment_μB": 0, "highest_filled_orbital": {"eV": 2.02, "percent_on_the_guest": 36}, "lowest_empty_orbital": {"eV": 5.0, "percent_on_the_guest": 0}}}}, "HSE06": {"moments_and_shares": "Hirshfeld's and Voronoi's, in our DFT code", "nearest_atoms_of_the_replaced_atom_Å": {"Y": [2.25, 2.27, 2.28, 2.33]}, "by_charge": {"+7": {"nearest_atoms_Å": {"O": [1.54, 1.54, 1.55]}, "guest_off_its_site_Å": 2.36, "largest_move_of_a_host_atom_Å": 2.49, "the_cell's_moment_μB": 0, "highest_filled_orbital": {"eV": -0.09, "percent_on_the_guest": 0}, "lowest_empty_orbital": {"eV": 4.39, "percent_on_the_guest": 1}}, "+5": {"nearest_atoms_Å": {"O": [2.75]}, "guest_off_its_site_Å": 2.36, "largest_move_of_a_host_atom_Å": 0.95, "the_cell's_moment_μB": 0, "highest_filled_orbital": {"eV": 0.04, "percent_on_the_guest": 15}, "lowest_empty_orbital": {"eV": 4.78, "percent_on_the_guest": 4}}, "+1": {"nearest_atoms_Å": {"O": [1.76], "Y": [2.58, 2.78, 2.81]}, "guest_off_its_site_Å": 1.46, "largest_move_of_a_host_atom_Å": 0.4, "the_cell's_moment_μB": 0, "highest_filled_orbital": {"eV": 1.64, "percent_on_the_guest": 52}, "lowest_empty_orbital": {"eV": 5.08, "percent_on_the_guest": 31}}, "-1": {"nearest_atoms_Å": {"Y": [2.49, 2.52, 2.55, 2.82], "O": [2.83, 3.05]}, "guest_off_its_site_Å": 0.58, "largest_move_of_a_host_atom_Å": 0.37, "the_cell's_moment_μB": 0, "highest_filled_orbital": {"eV": 2.39, "percent_on_the_guest": 54}, "lowest_empty_orbital": {"eV": 6.01, "percent_on_the_guest": 1}}}}, "DD-RSH-CAM": {"moments_and_shares": "Hirshfeld's and Voronoi's, in our DFT code", "nearest_atoms_of_the_replaced_atom_Å": {"Y": [2.26, 2.27, 2.28, 2.32]}, "by_charge": {"+7": {"nearest_atoms_Å": {"O": [1.52, 1.52, 1.52]}, "guest_off_its_site_Å": 2.36, "largest_move_of_a_host_atom_Å": 2.47, "the_cell's_moment_μB": 0, "highest_filled_orbital": {"eV": -0.09, "percent_on_the_guest": 0}, "lowest_empty_orbital": {"eV": 5.89, "percent_on_the_guest": 1}}, "+5": {"nearest_atoms_Å": {"O": [2.76]}, "guest_off_its_site_Å": 2.36, "largest_move_of_a_host_atom_Å": 0.97, "the_cell's_moment_μB": 0, "highest_filled_orbital": {"eV": 0.28, "percent_on_the_guest": 30}, "lowest_empty_orbital": {"eV": 6.28, "percent_on_the_guest": 4}}, "+1": {"nearest_atoms_Å": {"O": [1.73], "Y": [2.58, 2.8, 2.83]}, "guest_off_its_site_Å": 1.48, "largest_move_of_a_host_atom_Å": 0.41, "the_cell's_moment_μB": 0, "highest_filled_orbital": {"eV": 2.12, "percent_on_the_guest": 55}, "lowest_empty_orbital": {"eV": 6.7, "percent_on_the_guest": 29}}, "-1": {"nearest_atoms_Å": {"Y": [2.5, 2.52, 2.55, 2.82], "O": [2.85, 3.06]}, "guest_off_its_site_Å": 0.59, "largest_move_of_a_host_atom_Å": 0.37, "the_cell's_moment_μB": 0, "highest_filled_orbital": {"eV": 2.81, "percent_on_the_guest": 56}, "lowest_empty_orbital": {"eV": 7.48, "percent_on_the_guest": 1}}}}}, "structure": {"host": {"relaxed_in": "r²SCAN", "relaxed_by": "our DFT code", "cell": {"a": 10.609}, "sites": [["Y", "8a", 0, 0, 0], ["Y", "24d", 0.2826, 0, 0.25], ["O", "48e", 0.0983, 0.1408, 0.6299]], "starting_structure": "a measured one from the Crystallography Open Database"}, "defect_in_r²SCAN": {"supercell_vectors_Å": [[0.0, 0.0, -10.609], [0.0, 10.609, 0.0], [10.609, 0.0, 0.0]], "the_16_nearest_atoms_from_the_guest_by_charge_Å": {"+7": [["O", -0.91, -0.82, -0.92], ["O", -0.87, 0.87, 0.93], ["O", 0.89, -0.91, 0.89], ["O", 0.92, 0.95, -0.81], ["O", 1.67, -1.57, -1.73], ["Y", 2.92, -0.38, -0.44], ["Y", 0.17, 2.98, 0.16], ["Y", 0.19, -0.08, 2.99], ["Y", -3.03, -0.06, -0.09], ["Y", 0.31, -0.2, -3.03], ["Y", 0.31, -3.0, -0.47], ["O", -0.72, -3.86, 1.21], ["O", -1.26, -1.4, 3.67], ["O", -1.21, 1.25, -3.75], ["O", -0.81, 3.83, -1.43], ["O", -3.62, -1.43, 1.53]], "+5": [["O", -0.96, 0.81, 0.99], ["O", 0.71, -1.06, 0.98], ["O", -0.97, -0.92, -0.89], ["O", 1.84, 1.36, 1.53], ["O", 1.83, -1.41, -1.5], ["Y", 2.83, -0.07, 0.06], ["Y", 0.43, -0.19, -2.85], ["Y", 0.41, 2.84, 0.46], ["Y", -2.96, -0.06, 0.06], ["Y", 0.39, -2.96, -0.33], ["Y", 0.44, 0.07, 2.97], ["O", -0.59, 3.71, -1.25], ["O", -1.08, 1.26, -3.62], ["O", -3.55, 1.32, -1.57], ["O", -1.08, -1.36, 3.76], ["O", -0.62, -3.89, 1.34]], "+1": [["O", -1.12, 1.2, 0.66], ["Y", -0.19, 0.18, 2.56], ["Y", -0.3, -2.59, -0.96], ["Y", 2.63, -0.04, -0.98], ["Y", -0.04, 2.79, -0.89], ["O", 1.24, -1.47, -2.22], ["Y", -2.83, 0.41, -0.89], ["O", 1.53, 1.52, -2.08], ["O", -1.84, -1.22, -2.07], ["Y", -0.15, 0.13, -3.12], ["O", -1.51, 1.75, -2.29], ["O", -1.57, -1.49, 3.05], ["O", 1.24, 1.82, 3.06], ["O", 1.37, -1.14, 3.39], ["Y", 2.19, -2.55, 1.84], ["O", 3.65, -1.4, 0.61]], "-1": [["Y", -0.89, 0.86, 2.17], ["Y", 2.08, 0.46, -1.34], ["Y", -0.74, -2.05, -1.32], ["Y", 1.51, -1.87, 1.46], ["O", -1.96, 2.02, 0.41], ["O", 0.66, -0.95, -2.84], ["O", 0.85, 2.03, -2.32], ["O", 0.7, -0.52, 3.17], ["O", -2.33, -0.63, -2.28], ["O", 3.2, -0.9, 0.3], ["O", 0.74, -3.32, -0.13], ["Y", -0.68, 3.22, -1.03], ["Y", -0.74, 0.68, -3.42], ["Y", -3.33, 1.01, -1.06], ["O", -2.2, -0.89, 2.77], ["O", -2.13, -3.01, 0.29]]}}}, "notes": {"on all the methods": ["Charges from +7 to −1 were calculated, in a supercell of 80 atoms whose images lie 10.6 Å apart. There, at one mean-value k-point, away from Γ, VASP relaxed 177 defect structures with PBEsol, and then, with r²SCAN, the best at each charge that the defect held. A relaxation stops, often at its first step in the second functional, once it is predicted to gain under 4 meV more in the first or 8 meV in the second (16 after its first step), and that gain is counted. One that runs out of steps may have up to 50 meV left. The size correction (after Kumagai and Oba) uses a static permittivity of 12.8. Of the structures in PBEsol, 80 began from random distortions, at charges of +7, +5, +4, +3, +2, +1, 0 and −1, and four of these came to no usable end. Where PBEsol left other forms near the best there, the lowest few were relaxed in r²SCAN too. Last, 16 in PBEsol began from the best structure of a nearby charge. That stage found no clearly lower state that is counted. Since the first supercell's size can decide between close structures, two more of them, at a charge of +7, were relaxed in r²SCAN in a larger one too. No clearly lower state came of that.", "At a charge of +5 and +7 it has moved so far that it is really an interstitial beside a vacancy.", "Only the nearest neighbours are listed, so longer bonds may be left out.", "Every value leaves out spin–orbit coupling, which in r²SCAN hardly changes the host's gap.", "The host was relaxed with its symmetry kept. On a coarser k-mesh that both codes took, VASP's gap with the supercell's PAW files differs from our DFT code's in HSE06 by −0.007 eV (−0.1%), and in DD-RSH-CAM by −0.018 eV (−0.3%).", "DD-RSH-CAM's share of exact exchange comes from the electronic permittivity in r²SCAN, and wasn't made self-consistent. Fitted to the screening in the random-phase approximation on r²SCAN's bands, its inverse range is 1.37 Å⁻¹.", "The search can still miss a lower structure. In 91 settled defects of a random sample, twelve further random starting structures at each charge that they held lowered the least energy at some Fermi level by over 0.1 eV in 11, in r²SCAN's first supercell. The median of those falls was 0.4 eV (17% of the gap), and the largest 1.9 eV. Counting unstable charges too, 27 of 424 states fell by over 0.1 eV. This record's values include no such further random structures.", "To scale any error here, 0.1 eV is 1.8% of this crystal's gap in HSE06. The tests and other runs of ours that the methods' notes cite mostly used earlier builds of the programs."], "on r²SCAN": ["Aligned by the mean electrostatic potential, HSE06's valence-band top lies 0.74 eV below r²SCAN's, and its conduction-band bottom 0.24 eV above r²SCAN's, whose gap is 4.67 eV with the supercell's settings. Unless it is said below, a deep level stays put while those edges move, so its depth changes by that edge's shift.", "With r²SCAN, VASP also relaxed the states that are stable or nearly so in a larger supercell, of 160 atoms whose images lie 15.0 Å apart, and corrected them likewise. That changed their energies by +0.81 eV at +7, +0.59 eV at +6, +0.29 eV at +5, +0.33 eV at +4, +0.10 eV at +3, +0.04 eV at +2, −0.03 eV at +1, −0.06 eV at 0 and −0.05 eV at −1. The results include those changes, while the structures and the relaxation that follows a capture are the first cell's. Any other charge takes the change of the nearest one that was repeated. Counting from the valence-band top, the first cell alone gave (+7/+5) at 1.21 eV; (+5/+1) at 2.46 eV; (+1/−1) at 3.42 eV. A still larger cell might move (+7/+5) by up to as much again, either way.", "The level (+7/+5) takes more than one electron at once (negative U), and there the charge +6 lies 0.61 eV higher. The level (+5/+1) takes more than one electron at once (negative U), and there the charge +4 lies 0.37 eV higher, +3 lies 0.08 eV higher and +2 lies 0.45 eV higher. The level (+1/−1) takes more than one electron at once (negative U), and there the charge 0 lies 0.18 eV higher.", "At a charge of −1, it has 4 Y at 2.50 to 2.81 Å and 1 O at 2.85 Å, where O had 4 Y at 2.25 to 2.33 Å, and lies 0.6 Å off the site. At a charge of +1, it has 1 O at 1.77 Å, where O had 4 Y at 2.25 to 2.33 Å (of which 4 Y are now 2.57 to 3.83 Å away), and lies 1.4 Å off the site. At a charge of +5, it has 3 O at 1.60 Å, where O had 4 Y at 2.25 to 2.33 Å (of which 4 Y are now 2.83 to 4.88 Å away), and lies 2.4 Å off the site, and one O atom has moved 0.9 Å off its site. At a charge of +7, it has 4 O at 1.55 Å, where O had 4 Y at 2.25 to 2.33 Å (of which 4 Y are now 2.98 to 4.85 Å away), and lies 2.4 Å off the site, and one O atom has moved 2.5 Å towards the defect's site.", "At a charge of +3 it or the atoms near it can rearrange, but the best such structure that was found misses being stable by 0.08 eV where it comes nearest: it has 2 O at 1.67 Å, where O had 4 Y at 2.25 to 2.33 Å (of which 4 Y are now 2.81 to 4.73 Å away), and lies 2.3 Å off the site.", "At a charge of −1 the defect can capture a hole from the valence-band top, which frees 3.23 eV. The atoms then move, by 3.2 amu^½ Å in mass-weighted distance, and give 0.94 eV to phonons, so the emission peaks at 2.29 eV. Of that relaxation, 0.33 eV is the correction for the cell's size, mostly for the ions' polarisation beyond it. The motion and its forces are only those within the cell. By the forces that set off that motion, the phonons' mean energy is 52 meV, and so the Huang–Rhys factor is 18. That makes the band 0.52 eV wide at half its height in the cold, and 0.60 eV at 300 K. The two states' parabolas cross 1.4 eV up, which is the classical barrier to capture without light. Any error in HSE06's gap passes into these energies. This capture is at the level (0/−1), 3.23 eV above the valence-band top and 2.42 eV below the conduction-band bottom. That isn't among the levels above, since the state at a charge of 0 misses being stable by 0.18 eV where it comes nearest. In that state, with one unpaired electron and 64% of the atoms' spin on one P and one O, it has 1 O at 2.34 Å and 3 Y at 2.53 to 2.64 Å, where O had 4 Y at 2.25 to 2.33 Å (of which 1 Y is now 3.27 Å away), and lies 1.0 Å off the site. Stiff modes rule the phonons' mean energy, so the Huang–Rhys factor is a lower bound. The hole is taken from its band's edge, though by this method it first traps itself in this crystal, by 0.51 eV, which would lower the zero-phonon line by as much. In our tests of an earlier version of this method in GaN, emission peaks were 0.15 to 0.9 eV too low, or 4 to 26% of its gap.", "At a charge of +3 at least one starting structure didn't settle, or moved atoms too far out for this cell, and is left out. At a charge of +7 the correction for the cell's size is 7.0 eV. It takes the charge as a point, and hasn't been tested here at so high a charge, so what rests on that state is less sure than usual.", "O₂ is taken as no richer than at 1000 K and 1 bar, and all else is at 0 K. With the Fermi level less than 1.90 eV above the valence-band top its energy is below zero, so it would form until it had pushed the Fermi level back.", "The size correction reaches 7.0 eV in the first supercell, so the energy at a charge of +7, +6, +5, +4 and +3 is less sure. HSE06 often makes so wide a gap too narrow, by a few tenths of an eV or, in the widest, by over 2 eV, so levels may lie further from one edge or both than is given, and one just inside the true gap may be missed. The edges' error also passes into the formation energies of charged states, and of those with a shallow or localised carrier.", "The chemical potentials rest on energies at 0 K in r²SCAN, by our DFT code, of the elements, the host and any competing phases, each relaxed within its symmetry and searched for lower magnetic states in small cells. Those phases were picked from lists of known and predicted crystals by earlier calculations and learned potentials' estimates, so one may have been missed. Unmeasured cells that seem to be only the host with a little of the guest weren't counted."], "on HSE06": ["Our DFT code then relaxed the perfect cell and nine of the defect's structures in HSE06, on the same lattice. The perfect cell's atoms hardly moved. The valence-band top and the gap of 5.65 eV are HSE06's by our DFT code for the crystal's own cell, whose atoms were relaxed likewise, but on a k-mesh and with its symmetry kept. That hardly changed the gap.", "At each structure's end our DFT code searched for a lower electronic state, with the net spin free. The atoms were held in that search, so it can miss a state that is lower only once they have moved. For the states that count it found none more than 0.03 eV lower.", "With r²SCAN, VASP also relaxed the states that are stable or nearly so in a larger supercell, of 160 atoms whose images lie 15.0 Å apart, and corrected them likewise. That changed their energies by +0.81 eV at +7, +0.59 eV at +6, +0.29 eV at +5, +0.33 eV at +4, +0.10 eV at +3, +0.04 eV at +2, −0.03 eV at +1, −0.06 eV at 0 and −0.05 eV at −1. HSE06 wasn't run in that cell, and its energies at those charges are given the same changes. A still larger cell might move a level by up to as much again, either way. Any other charge takes the change of the nearest one that was repeated.", "As the Fermi level rises through the gap, the defect's charge goes from +7 to +5, then +1, then −1. (+7/+5) lies 1.10 eV above the valence-band top and 4.55 eV below the conduction-band bottom. It takes more than one electron at once (negative U), and there the charge +6 lies 0.56 eV higher. (+5/+1) lies 2.49 eV above the valence-band top and 3.17 eV below the conduction-band bottom. It takes more than one electron at once (negative U), and there the charge +4 lies 0.38 eV higher, +3 lies 0.11 eV higher and +2 lies 0.60 eV higher. (+1/−1) lies 3.47 eV above the valence-band top and 2.19 eV below the conduction-band bottom. It takes more than one electron at once (negative U), and there the charge 0 lies 0.28 eV higher.", "Counting from the valence-band top, the study from r²SCAN's energies, in the same gap, has (+7/+5) at 0.95 eV; (+5/+1) at 2.38 eV; (+1/−1) at 3.41 eV.", "At a charge of −1, it has 4 Y at 2.49 to 2.82 Å and 1 O at 2.83 Å, where O had 4 Y at 2.25 to 2.33 Å, and lies 0.6 Å off the site. At a charge of +1, it has 1 O at 1.76 Å, where O had 4 Y at 2.25 to 2.33 Å (of which 4 Y are now 2.58 to 3.85 Å away), and lies 1.5 Å off the site. At a charge of +7, it has 4 O at 1.54 Å, where O had 4 Y at 2.25 to 2.33 Å (of which 4 Y are now 2.97 to 4.87 Å away), and lies 2.4 Å off the site, and one O atom has moved 2.5 Å towards the defect's site.", "At a charge of +3 it can rearrange, but the best such structure that was found misses being stable by 0.11 eV where it comes nearest: it has 2 O at 1.66 Å, where O had 4 Y at 2.25 to 2.33 Å (of which 4 Y are now 2.81 to 4.75 Å away), and lies 2.3 Å off the site.", "The defect's own relaxation in HSE06 gained 0.05 eV at +7, 0.03 eV at +6, 0.03 eV at +5, 0.03 eV at +4, 0.02 eV at +3, 0.02 eV at +2, 0.01 eV at +1, 0.01 eV at 0 and 0.01 eV at −1.", "The following capture's numbers are only for information, and aren't settled, since one of its two states isn't counted as stable. At a charge of −1 the defect can capture a hole from the valence-band top, which frees 3.19 eV. The atoms then move, by 3.0 amu^½ Å in mass-weighted distance, and give 0.96 eV to phonons, so the emission peaks at 2.23 eV. Of that relaxation, 0.33 eV is the correction for the cell's size, mostly for the ions' polarisation beyond it. The motion and its forces are only those within the cell. By the forces that set off that motion, the phonons' mean energy is 53 meV, and so the Huang–Rhys factor is 18. That makes the band 0.53 eV wide at half its height in the cold, and 0.61 eV at 300 K. The two states' parabolas cross 1.3 eV up, which is the classical barrier to capture without light. Any error in HSE06's gap passes into these energies. This capture is at the level (0/−1), 3.19 eV above the valence-band top and 2.46 eV below the conduction-band bottom. That isn't among the levels above, since the state at a charge of 0 misses being stable by 0.28 eV where it comes nearest. In that state, with one unpaired electron and 66% of the atoms' spin on one P and one O, it has 1 O at 2.35 Å and 3 Y at 2.52 to 2.64 Å, where O had 4 Y at 2.25 to 2.33 Å (of which 1 Y is now 3.27 Å away), and lies 1.0 Å off the site.", "At a charge of +3 at least one starting structure didn't settle, or moved atoms too far out for this cell, and is left out. At a charge of +7 the correction for the cell's size is 6.1 eV. It takes the charge as a point, and hasn't been tested here at so high a charge, so what rests on that state is less sure than usual.", "HSE06 often makes so wide a gap too narrow, by a few tenths of an eV or, in the widest, by over 2 eV, so levels may lie further from one edge or both than is given, and one just inside the true gap may be missed."], "on DD-RSH-CAM": ["Our DFT code then relaxed the perfect cell and nine of the defect's structures in DD-RSH-CAM, on the same lattice. The perfect cell's atoms moved by up to 0.01 Å, which gained 0.03 eV, and the defect's structures were given the same moves beforehand. The valence-band top and the gap of 7.08 eV are DD-RSH-CAM's by our DFT code for the crystal's own cell, whose atoms were relaxed likewise, but on a k-mesh and with its symmetry kept. That hardly changed the gap. DD-RSH-CAM's share of exact exchange falls from 100% at short range to 27% at long range, which is the inverse of the crystal's electronic permittivity, and is half way between at 0.3 Å.", "At each structure's end our DFT code searched for a lower electronic state, with the net spin free. The atoms were held in that search, so it can miss a state that is lower only once they have moved. For the states that count it found none more than 0.03 eV lower.", "With r²SCAN, VASP also relaxed the states that are stable or nearly so in a larger supercell, of 160 atoms whose images lie 15.0 Å apart, and corrected them likewise. That changed their energies by +0.81 eV at +7, +0.59 eV at +6, +0.29 eV at +5, +0.33 eV at +4, +0.10 eV at +3, +0.04 eV at +2, −0.03 eV at +1, −0.06 eV at 0 and −0.05 eV at −1. DD-RSH-CAM wasn't run in that cell, and its energies at those charges are given the same changes. A still larger cell might move a level by up to as much again, either way. Any other charge takes the change of the nearest one that was repeated.", "As the Fermi level rises through the gap, the defect's charge goes from +7 to +5, then +1, then −1. (+7/+5) lies 2.37 eV above the valence-band top and 4.71 eV below the conduction-band bottom. It takes more than one electron at once (negative U), and there the charge +6 lies 0.31 eV higher. (+5/+1) lies 3.65 eV above the valence-band top and 3.44 eV below the conduction-band bottom. It takes more than one electron at once (negative U), and there the charge +4 lies 0.23 eV higher, +3 lies 0.21 eV higher and +2 lies 0.72 eV higher. (+1/−1) lies 4.53 eV above the valence-band top and 2.55 eV below the conduction-band bottom. It takes more than one electron at once (negative U), and there the charge 0 lies 0.32 eV higher.", "Counting from the valence-band top, the study from r²SCAN's energies, in HSE06's gap of 5.7 eV, has (+7/+5) at 0.95 eV; (+5/+1) at 2.38 eV; (+1/−1) at 3.41 eV. That puts (+7/+5) 4.70 eV, (+5/+1) 3.27 eV and (+1/−1) 2.24 eV below HSE06's conduction-band bottom.", "At a charge of −1, it has 4 Y at 2.50 to 2.82 Å and 1 O at 2.85 Å, where O had 4 Y at 2.26 to 2.32 Å, and lies 0.6 Å off the site. At a charge of +1, it has 1 O at 1.73 Å, where O had 4 Y at 2.26 to 2.32 Å (of which 4 Y are now 2.58 to 3.87 Å away), and lies 1.5 Å off the site. At a charge of +7, it has 4 O at 1.52 Å, where O had 4 Y at 2.26 to 2.32 Å (of which 4 Y are now 2.97 to 4.90 Å away), and lies 2.4 Å off the site, and one O atom has moved 2.5 Å towards the defect's site.", "At a charge of +3 it can rearrange, but the best such structure that was found misses being stable by 0.21 eV where it comes nearest: it has 2 O at 1.63 Å, where O had 4 Y at 2.26 to 2.32 Å (of which 4 Y are now 2.82 to 4.77 Å away), and lies 2.3 Å off the site.", "The defect's own relaxation in DD-RSH-CAM gained 0.22 eV at +7, 0.15 eV at +6, 0.14 eV at +5, 0.11 eV at +4, 0.11 eV at +3, 0.08 eV at +2, 0.05 eV at +1, 0.03 eV at 0 and 0.03 eV at −1.", "The following capture's numbers are only for information, and aren't settled, since one of its two states isn't counted as stable. At a charge of −1 the defect can capture a hole from the valence-band top, which frees 4.22 eV. The atoms then move, by 3.1 amu^½ Å in mass-weighted distance, and give 1.05 eV to phonons, so the emission peaks at 3.16 eV. Of that relaxation, 0.34 eV is the correction for the cell's size, mostly for the ions' polarisation beyond it. The motion and its forces are only those within the cell. By the forces that set off that motion, the phonons' mean energy is 55 meV, and so the Huang–Rhys factor is 19. That makes the band 0.56 eV wide at half its height in the cold, and 0.64 eV at 300 K. The two states' parabolas cross 2.4 eV up, which is the classical barrier to capture without light. Any error in DD-RSH-CAM's gap passes into these energies. This capture is at the level (0/−1), 4.22 eV above the valence-band top and 2.87 eV below the conduction-band bottom. That isn't among the levels above, since the state at a charge of 0 misses being stable by 0.32 eV where it comes nearest. In that state, with one unpaired electron and 69% of the atoms' spin on one P and one O, it has 1 O at 2.35 Å and 3 Y at 2.53 to 2.65 Å, where O had 4 Y at 2.26 to 2.32 Å (of which 1 Y is now 3.27 Å away), and lies 1.0 Å off the site.", "At a charge of +3 at least one starting structure didn't settle, or moved atoms too far out for this cell, and is left out. At a charge of +7 the correction for the cell's size is 6.2 eV. It takes the charge as a point, and hasn't been tested here at so high a charge, so what rests on that state is less sure than usual.", "In our tests on oxides of Zn, Cd or main-group metals, DD-RSH-CAM's gap was usually wider than the measured one, in nine of them by 0.7 eV on average. So this gap may be too wide, and levels may lie nearer one edge or both than is given."]}, "run_times": ["HSE06 single point, with a search for lower states, in our DFT code, 2 runs (80 atoms): 388 to 1,241 s each on 8 vCPUs (AMD EPYC, Intel Xeon).", "HSE06 relaxation, with a search for lower states, in our DFT code, 10 runs (80 atoms): 232 to 4,208 s each on 8 vCPUs (AMD EPYC, Intel Xeon).", "HSE06 band edges of the host in our DFT code (40 atoms): 54 s on 16 vCPUs (AMD EPYC).", "HSE06 relaxation of the host's own cell in our DFT code (40 atoms): 318 s on 8 vCPUs (Intel Xeon).", "HSE06 band edges of the host in our DFT code (40 atoms): 151 s on 8 vCPUs (Intel Xeon).", "DD-RSH-CAM single point, with a search for lower states, in our DFT code, 2 runs (80 atoms): 528 to 1,673 s each on 8 vCPUs (AMD EPYC, Intel Xeon).", "DD-RSH-CAM relaxation, with a search for lower states, in our DFT code, 10 runs (80 atoms): 414 to 4,497 s each on 8 vCPUs (AMD EPYC, Intel Xeon).", "DD-RSH-CAM band edges of the host in our DFT code (40 atoms): 93 s on 16 vCPUs (AMD EPYC).", "DD-RSH-CAM relaxation of the host's own cell in our DFT code (40 atoms): 278 s on 8 vCPUs (AMD EPYC).", "DD-RSH-CAM band edges of the host in our DFT code (40 atoms): 675 s on 8 vCPUs (Intel Xeon).", "HSE06 single point of a reference in our DFT code, 2 runs (2 to 4 atoms): 10 to 20 s each on 8 vCPUs (AMD EPYC).", "r²SCAN single point, with a search for lower states, in our DFT code, 5 runs (80 atoms): 51 to 175 s each on 8 vCPUs (AMD EPYC, Intel Xeon).", "r²SCAN single point of a reference in our DFT code, 2 runs (2 to 4 atoms): 3 to 9 s each on 8 vCPUs (AMD EPYC).", "G₀W₀ of the host in our DFT code (40 atoms): 73 s on 16 vCPUs (Intel Xeon).", "G₀W₀ of a doped supercell in our DFT code, 4 runs (80 atoms): 92 to 119 s each on 16 vCPUs (Intel Xeon)."]}